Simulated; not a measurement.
{"formula": "CaIr2O6", "space_group": "P-31m", "property": "electric field gradients and quadrupole couplings", "method": {"name": "r²SCAN", "program": "dft", "known_error": "These runs use the DFT code's usual PAW data, as the ground state did."}, "notes": ["The gradients are for atoms at rest. Vzz is the tensor's principal value of largest size. A coupling is the size of eQVzz/h, for the isotope's tabulated quadrupole moment Q (Stone, IAEA, INDC(NDS)-0833, 2021).", "Spin–orbit coupling is left out, which can move the gradients at and beside Ir. In our tests it moved some heavy elements' by next to nothing, and Bi's in Bi₂Se₃ by over half.", "The gradient at Ir depends on how its open d shell is filled, which spin–orbit coupling, left out here, can change. In our tests on four salts of Fe with nearly degenerate d orbitals, the splittings were mostly 1.6 to 3 times too large.", "The remaining notes are on the crystal's structure and ground state.", "The magnetic orders were compared without spin–orbit coupling, which is strong on Ir, and can change which is lowest.", "r²SCAN can choose the wrong magnetic order, or give one to a crystal that really has none."], "caution": "Some of these results are doubtful; see the notes after them.", "values": {"sites": {"Ca": {"Vzz_1e21_V_per_m2": -0.96, "asymmetry": 0.21, "isotope": "43Ca", "quadrupole_coupling_size_MHz": 0.948, "highest_NQR_line_MHz": 0.202}, "Ir": {"Vzz_1e21_V_per_m2": 6.53, "asymmetry": 0.48, "Vzz_axis": "at 43° to its shortest bond (to O)", "isotope": "191Ir", "quadrupole_coupling_size_MHz": 129, "highest_NQR_line_MHz": 66.9}, "O": {"Vzz_1e21_V_per_m2": 6.58, "asymmetry": 0.88, "isotope": "17O", "quadrupole_coupling_size_MHz": 4.08, "highest_NQR_line_MHz": 1.1}}}, "structure": {"cell": {"a": 5.214, "c": 4.92}, "sites": [["Ca", "1a", 0, 0, 0], ["Ir", "2d", "1/3", "2/3", 0.5], ["O", "6k", 0.3651, 0, 0.2882]], "relaxed_in": "r²SCAN", "starting_structure": "a calculated one, made by putting other elements into a structure from the Materials Project or the Crystallography Open Database and relaxing it with the learned potential PET-OMat"}, "ground_state": {"method": "r²SCAN", "program": "dft", "energy_above_hull_meV_per_atom": 14, "magnetic_order": "antiferromagnetic", "kind_of_order_is_decided_in_this_method": false}, "notes_on_the_results": {"notes": ["By Löwdin's projections in the DFT code, Ir's d orbitals hold 6.79 electrons, and dxy + dx²−y² − (dxz + dyz)/2 − dz² is +0.01, with z along the axis of Vzz. These counts move charge from anions to cations, so they compare only between sites with like neighbours, and to about 0.03 electron. A positive imbalance makes Vzz more positive, but uneven p orbitals, which aren't counted, often outweigh it.", "The gradient at Ir is less sure than the known error says.", "The gradients are those of the magnetic state, whose order, uneven filling of the orbitals or slight distortion can give a site a gradient or an asymmetry that the structure's symmetry forbids. Where it makes a site's atoms differ, the largest is given. Vzz runs from +5.07 to +6.58 at O. An NQR line leaves out the hyperfine field of that order, which would split it.", "Where the asymmetry is near 1, Vzz's sign and axis say little.", "The remaining notes are on the crystal's structure and ground state.", "Another structure of this formula, one built by analogy with a form of CaTa₂O₆, in space group Pnma, lies 11 meV per atom below the crystal.", "The magnetic order is undecided, since the states that were compared may fill their orbitals differently.", "In its magnetic order, a distortion strains the crystal by up to 1.4% and shifts atoms by up to 0.02 Å, which is averaged out in the structure that is given.", "Without a U, the gap in r²SCAN of a compound with moments on an open d shell can be several times too narrow.", "By the formula's charges, its Ir has four 5d electrons, and in an octahedron spin–orbit coupling usually leaves such an ion with no moment (J = 0). So the real crystal may well have no moments on Ir, and no order of them. In our tests K₂OsBr₆ and Ba₂YIrO₆ kept their moments even with the coupling, though both are really non-magnetic (Warzanowski et al., doi:10.1103/PhysRevB.108.125120, 2023; and Hammerath et al., arXiv:1707.06027, 2017)."]}, "run_times": {"this_property": ["r²SCAN single point with electric field gradients (18 atoms, 192 k-points, spin-polarised): 6.2 min on 4 vCPUs (Intel Xeon).", "r²SCAN single point (18 atoms, 192 k-points, spin-polarised): 20 s on 16 vCPUs (Intel Xeon).", "Together these used 30 vCPU-minutes."]}}